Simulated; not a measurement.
{"stack_from_the_bottom_up": "Ru(0001) | Al3Lu(111)", "subject": "The electrical resistance and the adhesion of a clean, sharp join of two conductors, as at the floor of a via in a chip's wiring.", "series": ["Sharp joins with Ru(0001) (what changes is the other conductor, and with it the match of the lattices)", "Sharp joins with Al3Lu(111) (what changes is the other conductor, and with it the match of the lattices)"], "method": {"structure": "Plane-wave PAW r²SCAN in our DFT code, at 0 K, with a smooth cutoff centred on 450 eV and no spin–orbit coupling. The slab has 125 atoms and 86 Å², with vacuum beyond it and a dipole correction. Its crystals share one plane lattice, at which each bulk was relaxed along the normal. Each lead's outer planes keep that bulk's spacing, and the upper ones move as one block. The rest was relaxed with 12 k-points in the plane and 0.2 eV of Gaussian smearing, without spin.", "search": "The learned potentials PET-MAD-XS and PET-MAD proposed forms, in 360 relaxations and short anneals. Those varied each crystal's translation and twin, and the number of each lead's atoms at its face (by whole formula units), which come from or go to its bulk. 2 of 2 independent searches ended within 0.01 J/m² of PET-MAD's lowest. r²SCAN relaxed 2 forms, and the lowest that kept both leads' crystals whole is given. The faces, their terminations and orientation, and the repeat were chosen, and not searched. The interfaces were kept sharp, so mixing and reaction weren't tried.", "resistance": "Landauer transmission at zero bias between two semi-infinite perfect crystals, from plane-wave PAW DFT in our DFT code, in r²SCAN, PBEsol and LAK (the meta-GGA of Lebeda, Aschebrock and Kümmel), all on one structure. The junction's potential comes from a slab of 238 atoms, with about 15 Å or more of each crystal, k-points that span 38 Å or more, a Gaussian smearing of 0.1 eV and no search for lower electronic states. Each crystal's potential comes from a bulk run of its own. The plane waves fade out smoothly around 450 eV in r²SCAN, 360 eV in PBEsol and 570 eV in LAK. The conductance per area, G, is averaged over the electrons' energies at 300 K, with the atoms at rest, and is summed over 74 inequivalent k-points in r²SCAN, on a fixed mesh of 12×12. With G₁ and G₂ the perfect crystals' ballistic conductances, the specific resistance is 1/G − (1/G₁ + 1/G₂)/2, a formula that takes the arriving electrons' directions to be randomised. 1 fΩ m² is 10⁻¹⁵ Ω m².", "adhesion": "The work of adhesion parts two materials. A bare lead is left with a perfect, pure face, for which any atoms come from or go to its bulk. Each half keeps the stack's plane lattice, and was shaken and relaxed by r²SCAN, with no search for reconstructions. The energies are single points with 22 k-points and 0.15 eV of smearing, extrapolated to none, each with a search for lower electronic states, which tries other magnetic orders in r²SCAN only. PBEsol and RPBE use r²SCAN's structures, scaled evenly to their own mean volume of the two leads."}, "checks_and_errors": {"resistance": "This method missed its lab check. On sharp joins of 27 pairs of elemental metals, the main method differed from the resistances measured in cold, mostly sputtered multilayers by a factor of 1.8 on average, with 16 too high, and several off by over threefold. A magnet counted by a quarter of the sum of its two spins' resistances. Without the 4 pairs that mix most in those samples the mean factor was 1.6. Where two pairs' measurements differ by over 75%, it ordered them rightly 83% of the time. Through a layer of h-BN it was many orders of magnitude under the one measurement, whose transferred sheet may not have been in clean contact. We found no usable measurement for a conducting liner, a residue or a compound's join. As a second code, SIESTA with TBtrans repeated 88 of our smaller junctions in PBEsol, on the same structures and by the same formula. Of those, 53 had a liner or residue, and 81 were drawn at random. It gave no result on 2 more. It hadn't finished 2 more. Our DFT code's whole resistance differed from SIESTA's by a median 1.9%, and by at most 17%.", "adhesion": "Works of adhesion missed our lab check, on 12 similar pairs, nearly all with Cu. Clean cells at 0 K differed from the measurements, most of which were made hot, by 99% of their size on average (10 too high).", "our_tests_of_these_stacks": "In 12 stacks, longer leads with refined k-points moved the resistance by under 4%, but by 9% through graphene. In eight, denser k-points moved the work by under 1%. Relaxing 4 Å more of each lead moved the work by up to 3%, and the resistance by up to 4% in six joins and by 5, 9 and 21% through three crystalline films. In 12 joins drawn at random, a search of twice the effort from another seed found a form over 0.01 J/m² lower once, by 0.02 J/m². Another orientation can change both values far more. ", "limits": "A real join is often rough, mixed or contaminated. A small repeat has no widely spaced misfit dislocations, and fixes the crystals' orientation and strain."}, "layers_in_r²SCAN": {"lower Ru": {"crystal": "hcp", "surface_cells": 13, "principal_strains_in_the_plane_percent": [2.3, 2.3], "strain_along_the_normal_percent": -1.2}, "upper Al3Lu": {"crystal": "L12", "surface_cells": 3, "principal_strains_in_the_plane_percent": [-2.2, -2.2], "strain_along_the_normal_percent": 0.8, "least_angle_between_its_closest_rows_and_those_of_the_crystal_below_deg": 16}, "atoms_added_to_the_lower_and_the_upper_lead's_perfect_face": [0, 0]}, "resistance": {"by_method": {"r²SCAN": {"specific_resistance_fOhm_m2": 1.59, "conductance_per_fOhm_m2": 0.3556, "perfect_crystal's_ballistic_conductance_per_fOhm_m2": {"lower Ru": 1.66, "upper Al3Lu": 0.544}, "percent_of_channels_reflected": {"lower Ru": 78.6, "upper Al3Lu": 34.7}, "percent_that_must_reflect_for_want_of_a_channel_at_the_same_wavevector_of_this_cell": {"lower Ru": 68.0, "upper Al3Lu": 1.0}, "change_in_the_resistance_on_every_other_k_point_percent": 4.4}, "PBEsol": {"specific_resistance_fOhm_m2": 1.59, "conductance_per_fOhm_m2": 0.3611, "perfect_crystal's_ballistic_conductance_per_fOhm_m2": {"lower Ru": 1.66, "upper Al3Lu": 0.568}, "percent_of_channels_reflected": {"lower Ru": 78.2, "upper Al3Lu": 36.4}, "percent_that_must_reflect_for_want_of_a_channel_at_the_same_wavevector_of_this_cell": {"lower Ru": 66.0, "upper Al3Lu": 0.0}, "change_in_the_resistance_on_every_other_k_point_percent": 2.1}, "LAK": {"specific_resistance_fOhm_m2": 1.59, "conductance_per_fOhm_m2": 0.3564, "perfect_crystal's_ballistic_conductance_per_fOhm_m2": {"lower Ru": 1.67, "upper Al3Lu": 0.544}, "percent_of_channels_reflected": {"lower Ru": 78.7, "upper Al3Lu": 34.5}, "percent_that_must_reflect_for_want_of_a_channel_at_the_same_wavevector_of_this_cell": {"lower Ru": 67.0, "upper Al3Lu": 0.0}, "change_in_the_resistance_on_every_other_k_point_percent": 4.2}}, "range_across_methods_as_percent_of_their_mean": 0.4, "what_it_adds_to_a_via_of_10_by_10_nm_in_r²SCAN_ohm": 15.9, "specific_resistance_if_the_join_scattered_every_electron_at_random_from_r²SCAN's_leads_fOhm_m2": 1.22}, "adhesion": {"lower Ru | upper Al3Lu": {"work_of_adhesion_J_m2": {"r²SCAN": 3.92, "PBEsol": 4.1, "RPBE": 3.27}, "work_functions_of_the_parted_faces_in_r²SCAN_eV": {"lower half": 4.85, "upper half": 4.27}}}, "other_low_forms": [{"r²SCAN_energy_over_the_given_form_J_m2": 0.034, "r²SCAN_specific_resistance_fOhm_m2": 1.65}], "with_copper_for_comparison": {"Cu(111) | Ru(0001)": {"specific_resistance_fOhm_m2": {"r²SCAN": 1.05, "PBEsol": 1.06, "LAK": 1.04}, "work_of_adhesion_J_m2": {"r²SCAN": 3.33, "PBEsol": 3.56, "RPBE": 2.57}}, "Cu(111) | Al3Lu(111)": {"specific_resistance_fOhm_m2": {"r²SCAN": 1.43, "PBEsol": 1.37, "LAK": 1.44}, "work_of_adhesion_J_m2": {"r²SCAN": 2.59, "PBEsol": 2.74, "RPBE": 1.99}}}, "bonds_and_charges_in_r²SCAN": {"lower Ru | upper Al3Lu": {"spacing_of_the_two_first_layers_A": 2.22, "their_ranges_of_heights_A": [0.25, 0.26], "pairs_of_the_two_materials": {"Ru-Al": {"shortest_A": 2.43, "within_3.19_A": {"per_nm2": 31.4, "mean_A": 2.73}}, "Ru-Lu": {"shortest_A": 2.56, "within_3.48_A": {"per_nm2": 8.1, "mean_A": 2.81}}}, "atoms_at_the_interface": {"lower Ru": {"Ru": {"atoms": 13, "mean_bader_charge_e": -0.63}}, "upper Al3Lu": {"Lu": {"atoms": 3, "mean_bader_charge_e": 1.23}, "Al": {"atoms": 9, "mean_bader_charge_e": 0.49}}}}, "the leads' deeper relaxed planes": {"lower Ru": {"Ru": {"atoms": 26, "mean_bader_charge_e": 0.01}}, "upper Al3Lu": {"Lu": {"atoms": 6, "mean_bader_charge_e": 1.13}, "Al": {"atoms": 18, "mean_bader_charge_e": -0.4}}}, "net_bader_charge_e_per_nm2": {"lower Ru": -9.2, "upper Al3Lu": 9.2}}, "structure": {"about": "The relaxed slab. Its first 26 atoms and its next 24 are perfect crystal, which the lower and the upper lead continue.", "cell_A": [[9.97, 0.0, 0.0], [-4.985, 8.6342, 0.0], [0.0, 0.0, 34.0]], "atoms_A": [["Ru", 0.0, 0.0, 8.605], ["Ru", -0.767, 2.657, 8.605], ["Ru", -1.534, 5.313, 8.605], ["Ru", -2.301, 7.97, 8.605], ["Ru", 1.917, 1.993, 8.605], ["Ru", 1.15, 4.649, 8.605], ["Ru", 0.383, 7.306, 8.605], ["Ru", 4.602, 1.328, 8.605], ["Ru", 3.835, 3.985, 8.605], ["Ru", 3.068, 6.642, 8.605], ["Ru", 7.286, 0.664, 8.605], ["Ru", 6.519, 3.321, 8.605], ["Ru", 5.752, 5.978, 8.605], ["Ru", -3.835, 7.527, 6.5], ["Ru", 0.383, 1.55, 6.5], ["Ru", -0.383, 4.206, 6.5], ["Ru", -1.15, 6.863, 6.5], ["Ru", 3.068, 0.886, 6.5], ["Ru", 2.301, 3.542, 6.5], ["Ru", 1.534, 6.199, 6.5], ["Ru", 5.752, 0.221, 6.5], ["Ru", 4.985, 2.878, 6.5], ["Ru", 4.218, 5.535, 6.5], ["Ru", 3.451, 8.191, 6.5], ["Ru", 7.669, 2.214, 6.5], ["Ru", 6.902, 4.871, 6.5], ["Lu", -0.755, 2.658, 24.48], ["Lu", -0.755, 8.414, 24.48], ["Lu", 4.23, 5.536, 24.48], ["Al", 4.23, 8.414, 24.48], ["Al", -0.755, 5.536, 24.48], ["Al", 4.23, 2.658, 24.48], ["Al", 1.738, 1.219, 24.48], ["Al", 1.738, 6.975, 24.48], ["Al", 6.723, 4.097, 24.48], ["Al", 6.723, 1.219, 24.48], ["Al", -3.247, 6.975, 24.48], ["Al", 1.738, 4.097, 24.48], ["Lu", 5.892, 2.658, 26.901], ["Lu", -4.078, 8.414, 26.901], ["Lu", 0.907, 5.536, 26.901], ["Al", 0.907, 8.414, 26.901], ["Al", 5.892, 5.536, 26.901], ["Al", 0.907, 2.658, 26.901], ["Al", 8.385, 1.219, 26.901], ["Al", -1.585, 6.975, 26.901], ["Al", 3.4, 4.097, 26.901], ["Al", 3.4, 1.219, 26.901], ["Al", 3.4, 6.975, 26.901], ["Al", -1.585, 4.097, 26.901], ["Ru", -3.896, 7.537, 14.892], ["Ru", 0.364, 1.505, 14.913], ["Ru", -0.334, 4.211, 14.912], ["Ru", -1.196, 6.885, 14.921], ["Ru", 3.111, 0.915, 14.921], ["Ru", 2.393, 3.486, 14.926], ["Ru", 1.553, 6.144, 14.892], ["Ru", 5.758, 0.173, 14.92], ["Ru", 5.024, 2.929, 14.89], ["Ru", 4.217, 5.536, 14.675], ["Ru", 3.358, 8.139, 14.927], ["Ru", 7.642, 2.257, 14.912], ["Ru", 6.902, 4.981, 14.923], ["Ru", 9.938, 0.007, 12.818], ["Ru", -0.768, 2.656, 12.818], ["Ru", -1.519, 5.311, 12.817], ["Ru", -2.316, 7.991, 12.832], ["Ru", 1.908, 1.979, 12.817], ["Ru", 1.16, 4.618, 12.818], ["Ru", 0.37, 7.284, 12.832], ["Ru", 4.626, 1.329, 12.832], ["Ru", 3.843, 3.942, 12.774], ["Ru", 3.024, 6.654, 12.774], ["Ru", 7.28, 0.678, 12.817], ["Ru", 6.541, 3.344, 12.816], ["Ru", 5.782, 6.008, 12.772], ["Ru", -3.835, 7.55, 10.705], ["Ru", 0.377, 1.547, 10.713], ["Ru", -0.379, 4.201, 10.713], ["Ru", -1.153, 6.87, 10.727], ["Ru", 3.075, 0.884, 10.727], ["Ru", 2.293, 3.528, 10.709], ["Ru", 1.514, 6.187, 10.705], ["Ru", 5.747, 0.215, 10.727], ["Ru", 5.004, 2.867, 10.705], ["Ru", 4.217, 5.535, 10.699], ["Ru", 3.442, 8.204, 10.709], ["Ru", 7.67, 2.22, 10.713], ["Ru", 6.918, 4.871, 10.709], ["Lu", -0.758, 2.66, 17.259], ["Lu", -0.757, 8.416, 17.296], ["Lu", 4.231, 5.537, 17.233], ["Al", 4.517, 8.428, 17.041], ["Al", -0.766, 5.537, 17.034], ["Al", 3.967, 2.654, 17.117], ["Al", 1.737, 1.233, 17.035], ["Al", 1.858, 7.197, 17.119], ["Al", 6.583, 3.832, 17.035], ["Al", 6.733, 1.203, 17.035], ["Al", -3.114, 6.755, 17.114], ["Al", 1.581, 4.343, 17.045], ["Lu", 5.862, 2.638, 19.59], ["Lu", -4.05, 8.401, 19.591], ["Lu", 0.901, 5.57, 19.593], ["Al", 0.927, 8.42, 19.641], ["Al", 5.883, 5.511, 19.629], ["Al", 0.907, 2.68, 19.63], ["Al", 8.401, 1.209, 19.631], ["Al", -1.593, 6.954, 19.642], ["Al", 3.38, 4.118, 19.628], ["Al", 3.381, 1.235, 19.641], ["Al", 3.424, 6.981, 19.627], ["Al", -1.606, 4.087, 19.633], ["Lu", 2.567, 2.661, 22.041], ["Lu", 2.571, 8.414, 22.041], ["Lu", -2.418, 5.533, 22.042], ["Al", -2.422, 8.413, 22.056], ["Al", 2.574, 5.54, 22.046], ["Al", 7.554, 2.656, 22.048], ["Al", 5.062, 1.225, 22.057], ["Al", 5.06, 6.968, 22.046], ["Al", 0.072, 4.097, 22.049], ["Al", 0.076, 1.221, 22.049], ["Al", 0.079, 6.97, 22.057], ["Al", 5.054, 4.1, 22.046]]}, "run_times": ["r²SCAN relaxation of a bulk crystal, in our DFT code (2 atoms): 7 s on 8 vCPUs (AMD EPYC).", "r²SCAN relaxation of a bulk crystal, in our DFT code (4 atoms): 24 s on 16 vCPUs (Intel Xeon).", "r²SCAN relaxation of the bulk crystals on their common plane lattice, in our DFT code (4 atoms): 33 s on 16 vCPUs (AMD EPYC).", "search for the stack's forms with the learned potentials PET-MAD-XS and PET-MAD, 2 runs (125 atoms): 469 to 763 s each on 16 vCPUs (AMD EPYC, Intel Xeon).", "r²SCAN relaxation of the stack, in our DFT code, 2 runs (125 atoms): 211 to 314 s each on 16 vCPUs (AMD EPYC 9R45).", "r²SCAN single point, in our DFT code, 2 runs (125 atoms): 71 to 73 s each on one H100.", "r²SCAN relaxation of one of the parted halves, in our DFT code, 2 runs (60 to 65 atoms): 135 to 301 s each on 16 vCPUs (Intel Xeon).", "r²SCAN single point, in our DFT code, 2 runs (60 to 65 atoms): 600 to 1,171 s each on 16 vCPUs (AMD EPYC, Intel Xeon).", "PBEsol relaxation of a bulk crystal, in our DFT code (2 atoms): 10 s on 8 vCPUs (AMD EPYC).", "PBEsol relaxation of a bulk crystal, in our DFT code (4 atoms): 20 s on 16 vCPUs (Intel Xeon).", "PBEsol single point, in our DFT code, 2 runs (60 to 65 atoms): 349 to 563 s each on 16 vCPUs (AMD EPYC, Intel Xeon).", "RPBE relaxation of a bulk crystal, in our DFT code (2 atoms): 7 s on 8 vCPUs (AMD EPYC).", "RPBE relaxation of a bulk crystal, in our DFT code (4 atoms): 26 s on 16 vCPUs (Intel Xeon 6975P-C).", "RPBE single point, in our DFT code, 2 runs (60 to 65 atoms): 342 to 472 s each on 16 vCPUs (AMD EPYC, Intel Xeon).", "PBEsol single point, in our DFT code (125 atoms): 40 s on one H100.", "RPBE single point, in our DFT code (125 atoms): 33 s on one H100.", "r²SCAN transmission in our DFT code, 2 runs (238 atoms): 193 to 202 s each on one H100.", "PBEsol transmission in our DFT code (238 atoms): 151 s on one H100.", "LAK transmission in our DFT code (238 atoms): 284 s on one H100."]}